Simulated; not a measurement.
{"formula": "SrPtIn2", "space_group": "Cmcm", "property": "relaxed structure and formation energy", "method": {"name": "r²SCAN", "program": "our DFT code", "known_error": "On alloys and other crystals with few anions or none in our tests, it missed measured formation enthalpies by 0.05 eV per atom and volumes by 1.5% on average."}, "notes": ["A learned potential took the relaxation's first steps, and DFT finished it. No distortion of lower symmetry was looked for, except any that an order of spins or orbitals brings, so the crystal may be unstable against one.", "The values with spin–orbit coupling rest on a further run, with no atom moved. All the others leave it out. In our tests on six compounds, our DFT code and VASP differed by 0.01 eV per atom on average in the coupling's effect on the formation energy.", "The hull is built from a list of measured and predicted phases of these elements, in the same method. Most of those were relaxed by a learned potential and then loosely by DFT, which in a few left the potential's cell as it was.", "In our tests the cohesive energies of 22 transition metals missed by 0.4 eV per atom on average, and a compound carries its elements' errors in proportion.", "The states at the Fermi level are averaged over about 0.1 eV.", "Our list of phases has no other structure of this formula, so none was compared."], "values": {"formation_energy_eV_per_atom": -0.801, "energy_above_hull_meV_per_atom": 0, "cohesive_energy_eV_per_atom": 3.87, "band_gap_eV": 0.0, "states_at_fermi_level_per_eV_per_atom": 0.41, "unenhanced_sommerfeld_coefficient_mJ_per_K2_per_mol_of_atoms": 0.97, "density_g_per_cm3": 8.66, "volume_Å3_per_atom": 24.57, "magnetic_order": "none", "formation_energy_with_spin_orbit_eV_per_atom": -0.787, "band_gap_with_spin_orbit_eV": 0.0, "states_at_fermi_level_with_spin_orbit_per_eV_per_atom": 0.4, "dimensions_of_bonding": 3, "is_polar": false, "nearest_neighbours_Å": {"Pt–In": 2.79, "Sr–Pt": 3.09}, "neighbours": {"Sr": "3 Pt (1 at 3.09 and 2 at 3.29 Å) and 10 In (4 at 3.45, 2 at 3.51 and 4 at 3.61 Å)", "Pt": "6 In (2 at 2.79 and 4 at 2.83 Å) and 3 Sr (1 at 3.09 and 2 at 3.29 Å)", "In": "3 Pt (1 at 2.79 and 2 at 2.83 Å), 4 In (1 at 3.11, 2 at 3.21 and 1 at 3.48 Å) and 5 Sr (2 at 3.45, 1 at 3.51 and 2 at 3.61 Å)"}, "lowest_mixture_of_other_formulas": [{"formula": "Sr2Pt3In4", "space_group": "P-62m", "share_of_atoms": 0.75, "formation_energy_eV_per_atom": -0.817, "structure_is_from": "the Materials Project"}, {"formula": "SrIn2", "space_group": "P6_3/mmc", "share_of_atoms": 0.25, "formation_energy_eV_per_atom": -0.621, "structure_is_from": "the Materials Project"}], "energy_above_that_mixture_meV_per_atom": -33}, "structure": {"cell": {"a": 4.492, "b": 11.007, "c": 7.953}, "sites": [["Sr", "4c", 0, 0.0606, 0.25], ["Pt", "4c", 0, 0.7796, 0.25], ["In", "8f", 0, 0.3469, 0.0542]], "relaxed_in": "r²SCAN", "before_relaxation": {"source": "a calculated one from the Materials Project", "space_group": "Cmcm", "cell": {"a": 4.507, "b": 10.98, "c": 7.965}, "sites": [["Sr", "4c", 0, 0.0616, 0.25], ["Pt", "4c", 0, 0.7803, 0.25], ["In", "8f", 0, 0.3473, 0.0542]]}}, "notes_on_the_results": {"notes": ["The formation energy is relative to fcc Sr (ferromagnetic in r²SCAN, unlike the real metal; the moments lower it by about 8 meV per atom), fcc Pt and tetragonal In.", "The relaxed crystal is itself among the listed phases, one from the Materials Project, and the Materials Project or the COD lists a sample in its space group.", "No moments survive from a start with parallel spins."]}, "run_times": {"relaxation_and_ground_state": ["Our DFT code, r²SCAN single point, 4 runs (8 atoms): from 5 s (192 k-points, light settings) to 14 s (192 k-points, spin-polarised, light settings) on 4 vCPUs (AMD EPYC), summing to 43 s.", "Our DFT code, r²SCAN relaxation, 2 runs (8 atoms, 5 steps): 13 s (240 k-points) and 41 s (480 k-points) on 16 vCPUs (AMD EPYC).", "Our DFT code, r²SCAN single point with band energies (8 atoms, 240 k-points, bands at 217 k-points): 12 s on 16 vCPUs (AMD EPYC).", "Our DFT code, r²SCAN single point with density of states (8 atoms, 108 k-points, 864-point k-mesh for the density of states): 7 s on 16 vCPUs (AMD EPYC).", "Our DFT code, r²SCAN+SOC single point with density of states (8 atoms, 108 k-points, 864-point k-mesh for the density of states): 70 s on 16 vCPUs (AMD EPYC).", "Together these used 41 vCPU-minutes."]}}